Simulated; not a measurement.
{"formula": "MgRh2Zn", "space_group": "Fm-3m", "property": "optical response and colour of a metal", "method": {"name": "r²SCAN", "program": "dft", "known_error": "In our tests on 21 metals, its reflectance near 633 nm missed the measured one by 4 percentage points in the median, but by 19 to 28 in copper, TiN and AuAl₂, and in an earlier test by 38 in VN."}, "notes": ["The spectrum is that of independent particles, without local fields or spin–orbit coupling. The free electrons' damping isn't calculated, but taken as 0.1 eV. The transitions between bands are smeared by 0.1 eV, and their lifetimes, which would smooth peaks and dips, are left out.", "A reflectance is a flat surface's at normal incidence, and the colour is that of its mirror reflection in daylight. They and ε are means over polarisations. The film is free-standing and has that mean ε, and the sunlight is AM1.5G. The sphere is far smaller than the wavelength, and a value for a range is a mean over photon energy. The dip is the lowest clear local minimum from 390 to 750 nm, and its place is only rough.", "The lowest plasmon is taken as the first energy at which ε₁ rises through zero with an ε₂ under 2, or under 5 if that zero is sharp. The strongest peak of energy loss can lie far higher. Over 8 eV ε₁ often grazes zero, so the plasmon can be many eV wide, and another zero could have counted. Its energy hasn't been tested against measurement."], "values": {"unscreened_plasma_energy_of_free_electrons_eV": 7.01, "lowest_plasmon_eV": 15.66, "interband_onset_eV": null, "reflectance_percent": {"450 nm": 50, "550 nm": 46, "633 nm": 48, "650 nm": 51}, "permittivity_at_633_nm": {"ε1": -2.8, "ε2": 9.0}, "dip_in_reflectance": {"wavelength_nm": 580, "reflectance_percent": 46}, "interband_ε2": {"0.5 eV": 31, "0.75 eV": 20, "1 eV": 13, "1.25 eV": 14, "1.5 eV": 8.6, "2 eV": 8.8, "3 eV": 11, "5 eV": 7.0}, "plasmonic_quality_−ε1/ε2_at_633_nm": 0.31, "colour_CIELAB": {"L*": 74, "a*": 3, "b*": -4, "C*": 4}, "sunlight_absorbed_by_an_opaque_piece_percent": 33, "daylight_through_a_10_nm_film_percent": 37, "absorption_of_a_small_sphere_in_water_um2_per_um3": {"400 to 700 nm": 23, "700 to 1350 nm": 5.6}, "mean_interband_ε2_from_800_to_2500_nm": 16}, "structure": {"cell": {"a": 6.063}, "sites": [["Mg", "4a", 0, 0, 0], ["Rh", "8c", 0.25, 0.25, 0.25], ["Zn", "4b", 0.5, 0.5, 0.5]], "relaxed_in": "r²SCAN", "starting_structure": "a calculated one from the Open Quantum Materials Database"}, "ground_state": {"method": "r²SCAN", "program": "dft", "energy_above_hull_meV_per_atom": 7, "magnetic_order": "none"}, "notes_on_the_results": {"notes": ["The mean ε₁ first rises through zero at 4.61 eV, but with an ε₂ of 5.2 that is too damped to count as a plasmon. The lowest zero that is sharp, or has little loss, is the plasmon at 15.66 eV.", "Up to 8 eV, the mean ε₂ of the transitions between bands has local peaks of 13 at 2.6 eV and 7.0 at 5.0 eV. It is already over 1 at 0.3 eV, the lowest energy that is looked at, so no onset is given. A clear window, in which it stays under 1 just above the plasmon, is looked for only where the plasmon lies under 5 eV.", "Between 0.5 and 5 eV, a small sphere of it in water absorbs with its most prominent peak at 4.52 eV, where its cross-section for each volume is 67 μm² per μm³ and ε is −0.40 + 5.4i. The sphere's plasmon needs ε₁ near −3.5 and a small ε₂.", "The remaining notes are on the crystal's structure and ground state.", "The crystal lies 7 meV per atom above another structure of this formula, one from OQMD in space group P4/mmm."]}, "run_times": {"this_property": ["r²SCAN single point with independent-particle optics (4 atoms, 1,024 k-points, 57 bands, k·p interpolation between the k-points): 31 s on 4 vCPUs (AMD EPYC)."]}}